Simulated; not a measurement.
{"formula": "BaCaInGa", "space_group": "F-43m", "property": "Bader charges", "method": {"name": "r²SCAN, with Bader's analysis of the density", "program": "our DFT code", "known_error": "In our tests on over 100 crystals, our DFT code's and VASP's mean charges of an element differed by 0.01 e in the median, and by about 0.3 e at most, in perchlorates, where our DFT code's match a calculation with all the electrons."}, "notes": ["A Bader charge is not an oxidation state: in a salt it's usually smaller, and in an alloy it also counts how the atoms share the space.", "Our own script averages the atoms' charges, and gives any maximum of the density on a bond between two like atoms of a non-metal or metalloid to those atoms.", "Electrons between the atoms, as in an electride, count as an atom's unless the density has a maximum there."], "values": {"mean_charges_e": {"Ba": 1.04, "Ca": 1.33, "In": -1.22, "Ga": -1.16}, "mean_basin_volumes_Å3": {"Ba": 28.6, "Ca": 17.0, "In": 42.6, "Ga": 38.1}}, "structure": {"cell": {"a": 7.966}, "sites": [["Ba", "4a", 0, 0, 0], ["Ca", "4b", 0.5, 0.5, 0.5], ["In", "4c", 0.25, 0.25, 0.25], ["Ga", "4d", 0.75, 0.75, 0.75]], "relaxed_in": "r²SCAN", "starting_structure": "a calculated one from the Alexandria database"}, "ground_state": {"method": "r²SCAN", "program": "our DFT code", "energy_above_hull_meV_per_atom": 125, "magnetic_order": "none"}, "run_times": {"this_property": ["Our DFT code, r²SCAN single point with Bader charges (4 atoms, 12×12×12 k-mesh): 11 s on 4 vCPUs (AMD EPYC)."]}}